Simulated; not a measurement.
{"formula": "C12H18N4NiO3", "space_group": "P-1", "property": "orbital make-up of the electronic states", "method": {"name": "r²SCAN+rVV10, with Löwdin's projections of the states", "program": "our DFT code", "known_error": "In our tests on 61 crystals, our DFT code and VASP agreed within 0.05 eV on a centre and 1 point on a share nine times in ten, but another choice of orbitals often changes a share by 10 to 60% of itself, and typically moves a centre by 0.1 eV, or by 0.3 for an early metal's d and 0.7 for a metal's p."}, "notes": ["Our DFT code projects the states on free atoms' orbitals, made orthogonal by Löwdin's method, and our own script averages over energy, so counts and shares are approximate.", "A shell's centre is the mean energy of the middle 80% of its filled states, over all its element's atoms, and its marks are the means around their 10% and 90% points. Its count includes its share of the bonds, so a formally empty shell has one too.", "Energies are from the valence-band top, and states are counted down to −12 eV. A shell may have gaps between its marks, so its centre is a mean and needn't be a level. Weight in a distant band can pull a mark far out, and the centre too.", "The shares of the highest filled and the lowest empty state are means over any states that are degenerate with them. Those within 0.3 eV can differ, since a flatter band nearby can outweigh that state.", "The rest of the states lies in shells that aren't named, such as most elements' outer s, or in no orbital, as between the atoms. Most metals' empty p shells aren't projected on, so their neighbours' counts and shares take in part of that weight."], "caution": "Some of these results are doubtful; see the notes after them.", "values": {"filled_shells": {"N 2p": {"electrons_per_atom": 3.5, "centre_eV": -5.04, "lower_mark_eV": -9.0, "upper_mark_eV": -1.4}, "H 1s": {"electrons_per_atom": 0.6, "centre_eV": -5.91, "lower_mark_eV": -10.0, "upper_mark_eV": -2.7}, "Ni 3d": {"electrons_per_atom": 8.5, "centre_eV": -1.2, "lower_mark_eV": -4.5, "upper_mark_eV": -0.1}, "C 2p": {"electrons_per_atom": 2.7, "centre_eV": -5.78, "lower_mark_eV": -9.5, "upper_mark_eV": -3.2}, "O 2p": {"electrons_per_atom": 4.8, "centre_eV": -3.76, "lower_mark_eV": -7.7, "upper_mark_eV": -1.4}}, "shares_within_0.3_eV_of_the_valence_band_top_percent": {"Ni 3d": 69, "N 2p": 14, "O 2p": 6, "C 2p": 6, "H 1s": 2, "the rest": 3}, "shares_within_0.3_eV_of_the_conduction_band_bottom_percent": {"C 2p": 43, "N 2p": 31, "O 2p": 12, "H 1s": 7, "Ni 3d": 2, "the rest": 6}, "shares_of_the_highest_filled_state_percent": {"Ni 3d": 66, "N 2p": 19, "C 2p": 6, "O 2p": 5, "H 1s": 2, "the rest": 1}, "shares_of_the_lowest_empty_state_percent": {"C 2p": 41, "N 2p": 31, "O 2p": 12, "H 1s": 7, "Ni 3d": 2, "the rest": 6}}, "structure": {"cell": {"a": 7.824, "b": 9.673, "c": 9.629, "alpha": 112.76, "beta": 102.94, "gamma": 104.8}, "sites": [["N", "2i", 0.1612, 0.0197, 0.362], ["N", "2i", 0.2045, 0.7273, 0.1354], ["N", "2i", 0.2911, 0.9422, 0.5691], ["N", "2i", 0.3223, 0.6994, 0.3809], ["H", "2i", 0.0611, 0.0183, 0.8334], ["H", "2i", 0.0502, 0.753, 0.6826], ["H", "2i", 0.0064, 0.7476, 0.9645], ["H", "2i", 0.0252, 0.5166, 0.7665], ["H", "2i", 0.0597, 0.2845, 0.5855], ["H", "2i", 0.1848, 0.3313, 0.3312], ["H", "2i", 0.168, 0.071, 0.1699], ["H", "2i", 0.1868, 0.3917, 0.8911], ["H", "2i", 0.2463, 0.8641, 0.014], ["H", "2i", 0.2512, 0.6443, 0.7951], ["H", "2i", 0.2301, 0.6189, 0.534], ["H", "2i", 0.2933, 0.3822, 0.6041], ["H", "2i", 0.3503, 0.8833, 0.7613], ["H", "2i", 0.3798, 0.2735, 0.1235], ["H", "2i", 0.377, 0.1599, 0.9598], ["H", "2i", 0.4054, 0.5421, 0.9464], ["H", "2i", 0.4747, 0.669, 0.5723], ["H", "2i", 0.4556, 0.0465, 0.2888], ["Ni", "2i", 0.2336, 0.8464, 0.351], ["C", "2i", 0.0895, 0.2416, 0.3496], ["C", "2i", 0.0824, 0.0705, 0.2454], ["C", "2i", 0.1494, 0.7464, 0.9898], ["C", "2i", 0.1637, 0.2736, 0.5262], ["C", "2i", 0.165, 0.6023, 0.856], ["C", "2i", 0.2017, 0.1268, 0.5084], ["C", "2i", 0.2606, 0.5229, 0.9441], ["C", "2i", 0.2647, 0.6107, 0.11], ["C", "2i", 0.2846, 0.0883, 0.6374], ["C", "2i", 0.3313, 0.5849, 0.2531], ["C", "2i", 0.3568, 0.7053, 0.5389], ["C", "2i", 0.3928, 0.8784, 0.6594], ["O", "2i", 0.3389, 0.1851, 0.7838], ["O", "2i", 0.3842, 0.1675, 0.0652], ["O", "2i", 0.383, 0.4718, 0.2473]], "relaxed_in": "r²SCAN+rVV10", "starting_structure": "a measured one from the Crystallography Open Database"}, "ground_state": {"method": "r²SCAN+rVV10", "program": "our DFT code", "energy_above_hull_meV_per_atom": 150, "magnetic_order": "none"}, "notes_on_the_results": {"notes": ["What a shell has below the lowest energy that is counted, as in the 2s bands of N, O and F, is left out, so its count can be short. That limit may run through a band here, so the marks and centres of H 1s may depend on it.", "The remaining notes are on the crystal's structure and ground state.", "Its volume ends 9% smaller and its cell's a ends 7% shorter than in the measured structure from which it began. The calculation leaves out thermal and zero-point expansion.", "In our tests on crystals of molecules, so narrow a gap in r²SCAN+rVV10 was typically 40 to 50% narrower than HSE06's."]}, "run_times": {"this_property": ["Our DFT code, r²SCAN+rVV10 single point with density of states (76 atoms, 36 k-points, 392-point k-mesh for the density of states): 4.8 min on 16 vCPUs (Intel Xeon)."]}}